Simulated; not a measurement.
{"property": "core-level binding energies and their shifts (XPS)", "surface": "Si(100)-(2×1), with one OH and one H on each dimer, and every OH on the same side of the row", "species": "What this step leaves on the surface.", "step": "First ligand exchange, on Si(100)-(2×1), with one OH and one H on each dimer, and every OH on the same side of the row: HfCl₄ binds at O–H and loses Cl as HCl", "equation": "O–H* + HfCl₄ → O–HfCl₃* + HCl", "notation": "A star marks what is bound to the surface.", "molecules": ["HfCl₄, hafnium tetrachloride", "HCl, hydrogen chloride"], "structure_from": "r²SCAN+rVV10 in our DFT code relaxed it, after a search with a learned potential. In that functional the step's energy is -0.47 eV, where a negative one is downhill. That doesn't show that the step occurs, and the product may have lower forms.", "series": ["Core levels after a step on several surfaces: HfCl₄ binds at X–H and loses Cl as HCl, changing the surface", "Core levels after a step on Si(100)-(2×1), with one OH and one H on each dimer, and every OH on the same side of the row: MCl₄ binds at O–H and loses Cl as HCl, changing the central atom M", "Core levels after a step on Si(100)-(2×1), with one OH and one H on each dimer, and every OH on the same side of the row: HfL₄ binds at O–H and loses L as HL, changing the ligand L", "Core levels after a step on Si(100)-(2×1), with one OH and one H on each dimer, and every OH on the same side of the row: HfCl₄ loses one Cl after another, the first as it arrives from the gas, changing the number of ligands already lost"], "slab": "The slab was cut from the bulk crystal, with 7 atomic layers and an H-capped back. The lowest 2 layers and their H are held. The best arrangements from annealing with the learned potential PET-MAD-S were at most 0.01 eV lower in DFT. Here its cell has 56 Si, 4 O, 23 H, Hf and 3 Cl in all, on 1.18 nm², which makes 0.85 of the added species per nm². The clean face is metastable, as a rearranged form of a slab of 84 atoms lies about 0.8 eV lower in r²SCAN+rVV10.", "definition": "A binding energy is the energy that takes one electron out of that atom's core shell, with the other electrons relaxed and the nuclei held, as in the main line of an X-ray photoelectron spectrum (XPS). It counts from the clean face's vacuum level, with the substrate's own lines held where they are on the clean face, as spectra are aligned in practice. A measured spectrum counts from the sample's Fermi level, and so lies several eV lower, so it's the distances between the lines here, the substrate's included, that compare with one. A shift is this line less the other, so that a positive one is a higher binding energy. Its initial-state part is the change in the depth of the shell's Kohn–Sham level without a hole, and its final-state part is the rest, which is negative where the hole is better screened. Satellites, multiplets and vibrations are left out.", "method": "Plane-wave PAW DFT in VASP 6.6.1, in r²SCAN, HSE06 and PBEsol, all on that one structure, with a cutoff of 450 eV, real-space projectors, Gaussian smearing of 0.05 eV, a shifted 2×2 mesh, and the Coulomb kernel cut off across the vacuum. The PAW files are Si_GW, O, H, Hf_sv_GW and Cl_GW. Each energy is the difference of two self-consistent total energies, with and without the hole (ΔSCF). The hole is spherical and has no spin, and the rest of the core is frozen. The runs have no spin. The electron leaves the slab. Our own classical correction turns the thin slab, with a hole in every cell, into a thick solid with one hole. It treats the hole as a charge in a layered dielectric (after Komsa and Pasquarello, Phys. Rev. Lett. 110, 095505, 2013), whose permittivity is the slab's own answer to a field in r²SCAN. With a hole the bands' fillings are held, with few or no empty bands, so VASP's warnings of too few bands and of their order are expected. The energy is minimised until a step gains under 3 meV, or for at most 16 steps (twice, if those still gain over 30), in PBEsol from the ground state's orbitals, and then in each other functional from the last one's. That aims at the state which grows out of the ground state, though where the hole pulls an empty level down, electrons can drift into it. HSE06 took one point of that mesh, plus r²SCAN's change from there to the whole mesh. Charges are Bader's, from critic2, and count the hole's own. They're only a rough guide to a shift, since a hole makes its atom's basin swell, and the border between two atoms of one element moves easily. So a species' gain of Bader electrons overstates what the hole draws from the slab, most of all where its atom is bonded to the surface. A bond here is a distance within about 0.4 Å of the sum of two covalent radii.", "scale": "The calculation gives only differences, so each functional is made to match one measured line of each element, which no shift depends on: Hf 4f7/2 at 14.2 eV from the Fermi level in hafnium (as given by the X-Ray Data Booklet), with HSE06 made to match r²SCAN on HfCl4 gas instead; Cl 2p3/2 at 207.39 eV in HCl gas (as given by Beach, 1985); O 1s at 539.9 eV in H2O gas (as given by Ozaki et al., 2016); Si 2p3/2 at 107.1 eV in SiH4 gas (our estimate from the 107.3 eV that Ozaki et al., 2016 give for Si 2p, which we take for the doublet's centre). ", "known_errors": "Our lab check was on bare and ended faces of Si, Ge, diamond and SiC, small organic molecules on Si and Ge, and bare III–V faces. r²SCAN missed 31 measured shifts between two lines of one element in one sample by 0.12 eV on average, or 25% of their mean size (HSE06 by 0.12 eV and PBEsol by 0.14 eV), and by 0.6 at most, and had the right sign in 24 of the 25 of 0.2 eV or more. It missed 6 distances between lines of unlike elements by 0.17 eV on average, or 0.06% (HSE06 by 0.16 eV and PBEsol by 0.24 eV), and by 0.3 at most. In a change of those from one species or surface to another it missed by 0.23 eV, or 25% of the changes' mean size. That met our own marks. It had no case like this one, with such a species on this sort of substrate, so these values' errors may be larger. A transition metal's own line in a compound is less sure: r²SCAN missed 6 measured shifts of Ti, Cr, Fe and Co between gases by 0.45 eV on average, or 18% (HSE06 by 0.30 eV). The scale of Hf is set in a metallic crystal, and carries over to other materials less well. On such scales r²SCAN's binding energies of gases were off from measurements by -0.1 to +0.1 eV for Sn, -1.2 to -0.3 eV for Ti, -1.1 to -0.3 eV for Cr, +0.3 to +0.4 eV for Fe and +0.2 to +0.9 eV for Co (at most 0.3%), and no other element was tested. A distance between such a line and another element's has that error too, and shifts between like compounds should be surer. On the molecules by which we chose the PAW files, r²SCAN's shifts differed on average from those of all-electron PySCF, whose whole core relaxes, by 0.04 eV for Hf (2%; 3 molecules; 0.25 eV in the final-state part alone), 0.09 eV for Cl (3%; 7 molecules; 0.03 eV in the final-state part alone), 0.03 eV for O (2%; 8 molecules; 0.05 eV in the final-state part alone) and 0.18 eV for Si (7%; 6 molecules; 0.11 eV in the final-state part alone). In tests on a few insulators and semiconductors, a line moved by 0.03 eV on average and 0.16 at most with the holes twice as far apart, at the same coverage (21 holes, in PBEsol); by 0.03 eV on average and 0.10 at most with a thicker slab (9 holes, in PBEsol); by 0.01 eV on average and 0.08 at most with a finer k-mesh (15 holes, in PBEsol); by 0.03 eV on average and 0.13 at most with a cutoff of 600 eV and exact projectors (9 holes, in r²SCAN). No shift of a surface species from a free molecule was checked against measurements, and such a one also has the error of the face's vacuum level. The lines are for this coverage, and include the field of the species in the other cells. In three PBEsol tests outside metals, a quarter of the coverage moved a line by 0.14 to 0.37 eV, or 14 to 27% of the species' change to the vacuum level. A line also depends on its structure: bonds 0.02 Å shorter moved one molecule's Hf 4f by 0.22 eV.", "substrate": {"about": "Its own lines are of a hole on one atom near the clean slab's middle, which is only 6 Å under its outermost atoms, moved by their initial-state shifts to the mean of that element's atoms there.", "binding_energy_eV": {"Si 2p3/2": {"r²SCAN": 103.57, "HSE06": 103.68, "PBEsol": 103.71}}, "standard_deviation_of_those_atoms'_levels_in_r²SCAN_eV": {"Si": 0.15}, "electronic_permittivity_in_the_slab's_middle_in_r²SCAN": 11.2, "change_of_the_vacuum_level_from_the_clean_face's_in_r²SCAN_eV": 1.01}, "lines": [{"line": "Hf 4f7/2", "atom": "Hf1", "which_is": "Hf in Cl3Hf, bonded to 3 Cl, and to 2 O of the surface", "atoms_like_it_with_itself": 1, "bond_lengths_ang": {"Cl": [2.33, 2.34, 2.36], "surface O": [1.92, 2.44]}, "height_over_the_clean_face's_outermost_heavy_atom_ang": 1.5, "doubt": "Its energy was slow to settle, probably as electrons drifted into a level that the hole pulls down. So every functional's value may include some or all of that transfer, and a measured line may be split, or lie higher. ", "binding_energy_eV": {"r²SCAN": 21.59, "HSE06": 21.62, "PBEsol": 21.2}, "shifts": [{"from": "free HfCl4's Hf bonded to 4 Cl", "eV": {"r²SCAN": -2.68, "HSE06": -2.65, "PBEsol": -2.69}, "initial-state_part_in_r²SCAN_eV": -1.27, "final-state_part_in_r²SCAN_eV": -1.41}], "in_r²SCAN": {"bader_charge_without_and_with_the_hole_e": [2.44, 2.45], "species'_gain_of_bader_electrons_with_the_hole": 0.39, "correction_for_the_hole's_images_already_included_eV": 3.08}}, {"line": "Cl 2p3/2", "atom": "Cl2", "which_is": "Cl in Cl3Hf, bonded to Hf", "atoms_like_it_with_itself": 3, "bond_lengths_ang": {"Hf": [2.36]}, "height_over_the_clean_face's_outermost_heavy_atom_ang": 2.6, "binding_energy_eV": {"r²SCAN": 203.59, "HSE06": 203.63, "PBEsol": 203.6}, "shifts": [{"from": "free HfCl4's Cl bonded to Hf", "eV": {"r²SCAN": -2.54, "HSE06": -2.52, "PBEsol": -2.54}, "initial-state_part_in_r²SCAN_eV": -1.36, "final-state_part_in_r²SCAN_eV": -1.18}], "in_r²SCAN": {"bader_charge_without_and_with_the_hole_e": [-0.64, 0.09], "species'_gain_of_bader_electrons_with_the_hole": 0.17, "range_of_the_like_atoms'_initial-state_shifts_from_this_one_eV": [-0.2, 0.03], "correction_for_the_hole's_images_already_included_eV": 3.25}}, {"line": "O 1s", "atom": "O3", "which_is": "surface O bonded to H and Si, and to Hf of the species", "atoms_like_it_with_itself": 1, "bond_lengths_ang": {"H": [0.97], "Si": [1.72], "species Hf": [2.44]}, "height_over_the_clean_face's_outermost_heavy_atom_ang": 0.0, "binding_energy_eV": {"r²SCAN": 537.3, "HSE06": 537.29, "PBEsol": 537.22}, "in_r²SCAN": {"bader_charge_without_and_with_the_hole_e": [-1.45, -0.99], "correction_for_the_hole's_images_already_included_eV": 2.81}}, {"line": "O 1s", "atom": "O4", "which_is": "surface O bonded to Si, and to Hf of the species", "atoms_like_it_with_itself": 1, "bond_lengths_ang": {"Si": [1.65], "species Hf": [1.92]}, "height_over_the_clean_face's_outermost_heavy_atom_ang": 0.0, "binding_energy_eV": {"r²SCAN": 535.51, "HSE06": 535.48, "PBEsol": 535.55}, "in_r²SCAN": {"bader_charge_without_and_with_the_hole_e": [-1.44, -0.85], "correction_for_the_hole's_images_already_included_eV": 2.85}}], "agreement_of_the_functionals": {"shifts_whose_sign_they_agree_on": 2, "shifts_whose_sign_they_disagree_on": 0, "their_mean_span": "0.03 eV, or 1% of the shifts' mean size"}, "clean_face's_top_atoms'_binding_energies_in_r²SCAN_eV": ["O bonded to H and Si, 0.0 Å deep: 536.60"], "structure": {"about": "In Å, with z along the outward normal. The atoms with lines are numbered, and the rest of the species and the slab's nearest atoms follow.", "cell_ang": [[10.872, 0.0, 0.0], [0.0, 10.872, 0.0], [0.0, 0.0, 24.0]], "atoms": ["Hf1 0.00 0.00 0.00", "Cl2 2.06 -0.35 1.09", "O3 1.61 1.11 -1.46", "O4 -0.48 -1.07 -1.51", "Cl -1.01 2.11 0.03", "Cl -1.36 -1.09 1.55", "H 2.27 1.38 -0.81", "Si -0.33 -1.69 -3.03", "Si 2.25 0.91 -3.04", "H -1.04 4.42 -1.59", "Si 0.52 0.05 -4.35", "H -3.78 1.62 -1.58", "Si 1.32 -3.44 -3.02", "Si 4.02 -0.73 -3.01", "H 1.68 -3.77 -1.61", "Si -2.22 -2.63 -4.14", "H 4.34 -1.09 -1.59", "Si 3.20 2.79 -4.15"]}, "run_times": ["the ground state of a slab in VASP, in PBEsol and then r²SCAN, with its answer to a field (87 atoms): 697 s on 16 vCPUs (AMD EPYC).", "the ground state of a slab in VASP, in PBEsol and then r²SCAN and then HSE06 (87 atoms): 993 s on 16 vCPUs (AMD EPYC).", "a core hole of a slab in VASP, in PBEsol and then r²SCAN, 4 runs (87 atoms): 243 to 396 s each on 16 vCPUs (AMD EPYC, Intel Xeon).", "a core hole of a slab in VASP, in PBEsol and then r²SCAN and then HSE06, 4 runs (87 atoms): 427 to 697 s each on 16 vCPUs (AMD EPYC)."]}